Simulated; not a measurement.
{"formula": "C2H8CdN4O8Re2S2", "space_group": "P-1", "property": "effective masses", "method": {"name": "r²SCAN+rVV10 without spin–orbit coupling or phonons, as the bare bands' conductivity masses, averaged over each edge's carriers at 300 K", "program": "The DFT code and BoltzTraP2 26.3.1"}, "notes": ["A carrier's mass is the harmonic mean over directions.", "The distance to the next band is the least at one k-point, among the states within 0.1 eV of the edge.", "A density-of-states mass gives the effective density of states at 300 K, and can lie under the conductivity mass where a band isn't parabolic.", "Spin–orbit coupling on its heavy atoms can change the masses markedly.", "Values are capped at 50 mₑ. A heavier mass is only rough, and the interpolation's noise can make it far too light.", "Coordinates of k are in the reciprocal axes of the conventional cell.", "The remaining notes are on the crystal's structure and ground state.", "The gap in r²SCAN+rVV10 is typically 20 to 30% too narrow, by our tests."], "caution": "Some of these results are doubtful; see the notes after them.", "values": {"electron_mass_mₑ": 18, "electron_masses_by_direction_mₑ": {"at 7° from [10−1]": 8.5, "at 13° from [1−10]": 30, "at 11° from [111]": "over 50"}, "electron_density_of_states_mass_mₑ": 9.2, "effective_density_of_conduction_states_at_300_K_per_cm3": 6.9e+20, "conduction_bottom_at": "zone-boundary point k = (0, 0.5, 0)", "distance_to_the_next_conduction_band_eV": 0.04, "hole_mass_mₑ": 6.0, "hole_masses_by_direction_mₑ": {"at 4° from c": 2.3, "at 4° from [1−10]": 19, "at 19° from [11−1]": "over 50"}, "hole_density_of_states_mass_mₑ": 8.0, "effective_density_of_valence_states_at_300_K_per_cm3": 5.7e+20, "valence_top_at": "zone-boundary point k = (0.5, 0, 0)", "distance_to_the_next_valence_band_eV": 0.1}, "structure": {"cell": {"a": 8.749, "b": 8.968, "c": 9.899, "alpha": 77.15, "beta": 67.94, "gamma": 66.39}, "sites": [["Cd", "2i", 0.0933, 0.2898, 0.4202], ["Re", "2i", 0.0151, 0.9693, 0.7506], ["Re", "2i", 0.2111, 0.5788, 0.0568], ["C", "2i", 0.3742, 0.4653, 0.4132], ["C", "2i", 0.4999, 0.0089, 0.7822], ["O", "2i", -0.007, 0.2715, 0.9055], ["O", "2i", 0.0165, 0.8413, 0.3509], ["O", "2i", 0.0713, 0.8179, 0.6386], ["O", "2i", 0.1865, 0.9179, 0.8165], ["O", "2i", 0.1747, 0.0263, 0.1078], ["O", "2i", 0.2013, 0.411, 0.1876], ["O", "2i", 0.2717, 0.5205, 0.8834], ["O", "2i", 0.3601, 0.6531, 0.0649], ["N", "2i", 0.3672, 0.1508, 0.8111], ["N", "2i", 0.3871, 0.6112, 0.3684], ["N", "2i", 0.4989, 0.6645, 0.6497], ["N", "2i", 0.4888, 0.1108, 0.1132], ["H", "2i", 0.263, 0.1536, 0.9033], ["H", "2i", 0.2884, 0.7122, 0.4123], ["H", "2i", 0.3374, 0.2298, 0.7264], ["H", "2i", 0.3905, 0.6525, 0.7316], ["H", "2i", 0.3893, 0.2196, 0.1332], ["H", "2i", 0.4073, 0.8973, 0.9801], ["H", "2i", 0.4839, 0.6251, 0.2752], ["H", "2i", 0.5051, 0.7772, 0.6128], ["S", "2i", 0.1953, 0.4385, 0.5583], ["S", "2i", 0.3466, 0.0088, 0.3907]], "relaxed_in": "r²SCAN+rVV10", "starting_structure": "a measured one from the Crystallography Open Database"}, "ground_state": {"method": "r²SCAN+rVV10", "program": "dft", "energy_above_hull_meV_per_atom": 100, "magnetic_order": "none"}, "notes_on_the_results": {"notes": ["Electrons, whose edge lies at the zone-boundary point k = (0, 0.5, 0): 8.49 mₑ at 7° from [10−1], 29.5 at 13° from [1−10] and 56 at 11° from [111], with a harmonic mean of 17.7. Their density-of-states mass, with all bands and valleys, is 9.15 mₑ. At the edge's own wavevector, the next band lies 0.13 eV higher. Among the states within 0.1 eV of the edge, that vertical distance falls to about 0.04 eV.", "The valence band comes within 0.02 eV of its top at the zone-boundary point k = (0, 0.5, 0) too.", "Holes, whose edge lies at the zone-boundary point k = (0.5, 0, 0): 2.28 mₑ at 4° from c, 18.9 at 4° from [1−10] and 190 at 19° from [11−1], with a harmonic mean of 6.05. Their band comes within 0.02 eV of that edge at the zone-boundary point k = (0, 0.5, 0), where the gap counts as direct. Their density-of-states mass, with all bands and valleys, is 8.03 mₑ. At the edge's own wavevector, the next band lies 0.24 eV lower. Among the states within 0.1 eV of the edge, that vertical distance falls to about 0.10 eV."], "on_the_method": {"known_error": "We have no test on bands as narrow as its electrons' and holes', whose masses depend strongly on the functional, and whose real carriers often hop as small polarons."}}, "run_times": {"this_property": ["r²SCAN+rVV10 single point with band energies, 5 runs (54 atoms, 18 k-points): from 11 s (bands at 1 k-point) to 74 s (bands at 320 k-points) on 16 vCPUs (AMD EPYC), summing to 4.0 min.", "BoltzTraP2, band interpolation and Boltzmann transport (54 atoms, 12 bands, 313 irreducible k-points): 6 s on 4 vCPUs (AMD EPYC).", "Together these used 64 vCPU-minutes."]}}